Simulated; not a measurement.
{"film": "amorphous In–Ga–Zn oxide (In:Ga:Zn = 4:1:1)", "defect": "one added H", "method": "Plane-wave PAW DFT in VASP 6.6.1, with the potentials In_d, Ga_d_GW, Zn, O and H, at 450 eV, in a periodic amorphous cell of about 72 metal atoms, made self-consistent at the one k-point (¼, ¼, ¼). Each run begins with a rough one in PBEsol, which in a charged cell gives a BRMIX warning, as it starts from neutral atoms. Every run is a single point at a structure that r²SCAN relaxed in our DFT code, in a cell that a learned potential had quenched. A defect's structure is a minimum from a search about one site. It needn't be the lowest there, nor its charge the stable one. The cell has one defect for about 100 O, and a uniform background cancels any charge. Its O are matched to the perfect film's by the least movement, which also names any vacant site, and a distance from the defect is from the nearest of that site and its H. r²SCAN and LAK are meta-GGAs, and HSE06 is a screened hybrid. A quadrupole coupling, as NMR sees it, is C_Q = eQV_zz/h, where V_zz is the largest principal value in size of the electric field gradient at the nucleus, with the atoms at rest and no spin. η is that tensor's asymmetry, from 0 to 1, and near 1 the sign of C_Q means little. Q is 2.85783 for ²H, −25.58 for ¹⁷O, 772 for ¹¹⁵In, 107 for ⁷¹Ga and 122 for ⁶⁷Zn, in mb (Pyykkö, Mol. Phys. 116, 1328, 2018), the last good to 8%. The cores are frozen, so their polarisation is left out. The atoms described are any H, any hydroxyl's O, the nearest metal to any H on metal and, where electrons are trapped, the nearby metal or pair of metals whose spheres gain most s electrons in r²SCAN. Beside an H, those must also match the metals that hold the electrons in our DFT code. If that leaves no O or no metal, the most changed one is added, which is that within 4 Å whose 1s level the defect moves most, up or down. In, Ga and Zn count as bonded to O within 2.65, 2.35 and 2.5 Å, and to H within 2.45, 2.2 and 2.25, and H to O within 1.3.", "film's_making": "The film is modelled by 7 cubic, periodic and stoichiometric cells of 174 atoms, with no surface and no hydrogen of their own. A learned potential cooled each from a melt, at 10 K/ps from 1,900 to 700 K, at no pressure. 1 more of this film's cells was dropped for beginning to crystallise. r²SCAN relaxed the cells to zero pressure, though a cube keeps a shear stress of about 1 GPa, and aged them: it put a vacancy (neutral, and +2) or a proton at each O, or a hydride beside each metal atom, relaxed, undid that and relaxed again, and kept any form that was over 0.04 eV lower with no O–O or metal–metal bond. A wider search can still find lower ones. A sputtered or ALD film isn't made so, and its structure may differ.", "known_errors": "Against PySCF's r²SCAN with all electrons in 11 small molecules, the gradients at In, Ga and Zn were on average 10 to 12% too small with the usual potentials, and 2 to 4% with semicore ones, which free the next s and p shells. With either they were about 4% too small at O, and 3% too large at H. In four cells of amorphous InGaZnO₄, semicore potentials raised In's by 10%, Ga's by 9% and Zn's by 4%. No value here is corrected for that. In five defects' cells with the usual potentials, a cutoff of 600 eV or four k-points moved an element's in r²SCAN by under 1% on average. No larger cell was tried, and no second code has repeated a film.", "lab_check": "Against seven measured couplings of Zn, Ga and O in crystalline oxides and hydroxides, r²SCAN's median miss was 20%, which misses our bar of 15%, LAK's 20% and HSE06's 18%. r²SCAN's were 20 to 26% too small at three Ga, 43% at the one Zn, and up to 17% too large at three O. With semicore potentials, which we tried afterwards, its median miss was 18%. We found none at In or H, or in a film.", "series": "Quadrupole couplings: added H atoms in amorphous In–Ga–Zn oxide (In:Ga:Zn = 4:1:1)", "cell": {"name": "cell 4, site 133", "atoms_with_no_defect": "In48 Ga12 Zn12 O102", "side_Å": 13.05, "film's_density_g/cm³": 6.37}, "charge": "−1", "hydrogen_is": "H on metal", "atoms_within_4_Å_of_the_defect_or_described_below,_by_their_numbers_in_this_cell,_xyz_in_Å": "H 174: 0.00 0.00 0.00; Zn 65: 1.10 -0.97 -0.67; In 24: -0.48 1.24 -1.25; O 74: -0.19 0.29 2.22; O 77: -2.22 1.13 0.07; O 128: -1.72 -0.46 -2.08; O 133: 1.93 -1.75 0.99; O 100: 2.65 0.86 0.24; O 163: 1.67 -0.07 -2.34; O 153: 0.42 2.95 -0.18; In 33: 0.42 -1.65 2.52; O 79: 0.57 -2.81 -1.15; O 93: -1.04 -2.64 1.35; Ga 51: -3.06 -0.57 -0.55; In 7: -2.08 1.03 2.20; O 141: -3.26 -0.82 1.40; In 29: -1.02 -2.51 -2.56; In 9: 3.23 -0.37 1.84; O 122: -0.25 2.73 -2.68; In 8: 2.53 2.88 0.55; In 2: 3.63 0.29 -1.51; Zn 61: -0.82 3.68 1.24; In 30: 0.78 1.51 3.62", "about_this_form": ["This form came from a search for H on metal, which usually isn't the lowest at this charge: in r²SCAN a hydroxyl beside a metal–metal bond is often lower."], "nuclei": [{"nucleus": "²H of atom 174", "is": "an H on metal", "neighbours_(and_how_many_O_each_metal_has)": "Zn at 1.61 Å (3 O), In at 1.82 Å (4 O); nearest O at 2.25 and 2.49 Å", "C_Q_MHz": {"r²SCAN": 0.062, "LAK": 0.064, "HSE06": 0.063}, "η": {"r²SCAN": 0.62, "LAK": 0.63, "HSE06": 0.61}}, {"nucleus": "¹⁷O of atom 163", "is": "the most changed O within 4 Å", "neighbours_(and_how_many_O_each_metal_has)": "Zn at 1.99 Å (3 O), In at 2.15 Å (6 O), In at 2.17 Å (6 O)", "from_the_defect_Å": 2.88, "in_the_perfect_film": "Zn at 1.90 Å (5 O), In at 2.29 Å (5 O), In at 2.36 Å (6 O), In at 2.38 Å (6 O)", "moved_from_there_Å": 0.36, "in_the_perfect_film_in_r²SCAN": {"C_Q_MHz": -2.91, "η": 0.48}, "C_Q_MHz": {"r²SCAN": 2.57, "LAK": 2.29, "HSE06": 2.78}, "η": {"r²SCAN": 0.63, "LAK": 0.64, "HSE06": 0.68}}, {"nucleus": "⁶⁷Zn of atom 65", "is": "the nearest metal to an H on metal", "neighbours": "O at 1.98, 1.99 and 2.01 Å; H at 1.61 Å; nearest metal In at 2.77 Å", "from_the_defect_Å": 1.61, "in_the_perfect_film": "O at 1.90, 1.96, 1.96, 2.28 and 2.48 Å; nearest metal In at 2.70 Å", "moved_from_there_Å": 0.37, "in_the_perfect_film_in_r²SCAN": {"C_Q_MHz": 39.4, "η": 0.7}, "C_Q_MHz": {"r²SCAN": 19.7, "LAK": 20.2, "HSE06": 20.2}, "η": {"r²SCAN": 0.34, "LAK": 0.35, "HSE06": 0.36}}], "other_atoms_within_4_Å": {"columns": "the atom (and its neighbours), its distance from the defect in Å, C_Q in MHz in the perfect film in r²SCAN, the same here in r²SCAN, LAK and HSE06, and η here in r²SCAN", "rows": ["In 24 (4 O and 1 H, was 5 O) 1.82 222 -347 -346 -367 0.48", "O 74 (In3) 2.25 2.15 3.48 3.19 3.76 0.48", "O 77 (In3Ga) 2.49 2.96 2.43 2.37 2.49 0.66", "O 128 (In3Ga) 2.73 1.51 2.81 2.75 2.84 0.17", "O 133 (In3Zn) 2.79 -1.65 1.91 1.80 2.08 0.83", "O 100 (In3, was In3Zn) 2.79 4.12 4.57 4.32 4.75 0.41", "O 153 (In2GaZn) 2.98 1.67 -2.18 -2.16 -2.16 0.18", "In 33 (6 O) 3.04 108 108 108 112 0.35", "O 79 (In3Zn) 3.09 4.50 4.40 4.15 4.58 0.60", "O 93 (In3) 3.14 4.23 4.44 4.05 4.74 0.28", "Ga 51 (5 O) 3.16 -18.5 -18.2 -18.4 -18.9 0.89", "In 7 (5 O) 3.20 275 255 253 267 0.92", "O 141 (In2Ga2) 3.64 -2.36 -2.41 -2.37 -2.46 0.62", "In 29 (5 O) 3.73 108 113 111 119 0.76", "In 9 (5 O) 3.74 310 320 316 336 0.34", "O 122 (In2Ga) 3.84 3.29 3.48 3.23 3.65 0.54", "In 8 (5 O) 3.87 -208 -208 -207 -219 0.74", "In 2 (6 O) 3.94 -329 343 341 358 0.44", "Zn 61 (4 O) 3.97 -15.5 -15.8 -16.1 -16.4 0.64", "In 30 (6 O) 4.00 -106 -101 -101 -104 0.86"]}, "run_times": ["r²SCAN ground state, with core levels and field gradients, in VASP, 2 runs (174 to 175 atoms): 507 to 749 s each on 16 vCPUs (AMD EPYC).", "LAK ground state, with core levels and field gradients, in VASP (175 atoms): 1,197 s on 16 vCPUs (AMD EPYC).", "HSE06 ground state, with core levels and field gradients, in VASP (175 atoms): 2,961 s on 16 vCPUs (AMD EPYC)."]}